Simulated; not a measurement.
{"formula": "NiCu", "space_group": "P-3m1", "property": "Bader charges", "method": {"name": "r²SCAN, with Bader's analysis of the density", "program": "our DFT code", "known_error": "In our tests on over 100 crystals, our DFT code's and VASP's mean charges of an element differed by 0.01 e in the median, and by about 0.3 e at most, in perchlorates, where our DFT code's match a calculation with all the electrons."}, "notes": ["A Bader charge is not an oxidation state: in a salt it's usually smaller, and in an alloy it also counts how the atoms share the space.", "Our own script averages the atoms' charges, and gives any maximum of the density on a bond between two like atoms of a non-metal or metalloid to those atoms.", "Electrons between the atoms, as in an electride, count as an atom's unless the density has a maximum there.", "The remaining notes are on the crystal's structure and ground state.", "r²SCAN can give a metal moments that are too large, or that the real one lacks, and can choose the wrong order."], "caution": "The crystal's structure or ground state is in some doubt; see the notes after the results.", "structure": {"cell": {"a": 2.486, "c": 8.201}, "sites": [["Ni", "2d", "1/3", "2/3", 0.1196], ["Cu", "2d", "1/3", "2/3", 0.6277]], "relaxed_in": "r²SCAN", "starting_structure": "a calculated one from the Alexandria database"}, "values": {"mean_charges_e": {"Ni": -0.01, "Cu": 0.01}, "mean_basin_volumes_Å3": {"Ni": 10.9, "Cu": 11.1}}, "ground_state": {"method": "r²SCAN", "program": "our DFT code", "energy_above_hull_meV_per_atom": 44, "magnetic_order": "antiferromagnetic", "kind_of_order_is_decided_in_this_method": false}, "notes_on_the_results": {"notes": ["The remaining notes are on the crystal's structure and ground state.", "Another structure of this formula, one from the Materials Project in space group R-3m, lies 5 meV per atom below the crystal.", "The magnetic order is undecided, since the lowest states are too close to rank with confidence."]}, "run_times": {"this_property": ["Our DFT code, r²SCAN single point with Bader charges (8 atoms, 2,916 k-points, spin-polarised): 35 s on 16 vCPUs (AMD EPYC)."]}}